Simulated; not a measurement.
{"formula": "Cu6Zn3As4S12", "space_group": "R3", "property": "point defect", "of": {"defect": "S vacancy", "site": ["S", "9b", 0.1921, 0.1317, 0.7541]}, "method": {"name": "HSE06 supercell at one k-point, with the atoms held where r²SCAN left them after a search in PBEsol, and corrected for its size", "program": "VASP 6.6.1, with our DFT code for the band gap and the permittivities, and pydefect 0.10.1 for the correction", "known_error": "Seven anion vacancies' levels were 0.5 eV from measured ones on average."}, "notes": ["The remaining notes are on the crystal's structure and ground state.", "r²SCAN puts Cu's and Ag's filled d levels too high, so such a compound's gap is typically 0.6 to 1.1 eV too narrow, and can close."], "caution": "Some of these results are doubtful; see the notes after them.", "values": {"host_band_gap_eV": 1.64, "stable_charges": [1, 0], "further_charges_may_be_stable": true, "transition_levels": [{"charges": "+1/0", "above_valence_band_eV": 0.46, "below_conduction_band_eV": 1.18}]}, "structure": {"cell": {"a": 13.43, "c": 9.141}, "sites": [["Cu", "9b", 0.037, 0.592, 0], ["Cu", "9b", 0.0526, 0.1674, 0.6776], ["Zn", "9b", 0.1067, 0.3584, 0.9963], ["As", "3a", 0, 0, 0.3121], ["As", "9b", 0.1629, 0.1168, 0.9969], ["S", "9b", 0.0311, 0.5977, 0.7501], ["S", "9b", 0.0453, 0.1694, 0.4274], ["S", "9b", 0.1052, 0.3551, 0.7393], ["S", "9b", 0.1921, 0.1317, 0.7541]], "relaxed_in": "r²SCAN", "starting_structure": "a calculated one from the Materials Cloud three-dimensional crystals database, as copied in the data set Massive Atomic Diversity"}, "ground_state": {"method": "r²SCAN", "program": "our DFT code", "energy_above_hull_meV_per_atom": 32, "magnetic_order": "none"}, "notes_on_the_results": {"notes": ["Charges from +2 to 0 were calculated, in a supercell of 50 atoms whose images lie 9.9 Å apart. There, at one mean-value k-point, away from Γ, VASP relaxed nine defect structures with PBEsol, and then, with r²SCAN, the best at each charge that the defect held. A relaxation stops, often at its first step in the second functional, once it is predicted to gain under 4 meV more in the first or 8 meV in the second, and that gain is counted. One that runs out of steps may have up to 50 meV left. The size correction (after Kumagai and Oba) uses a static permittivity of 12.1 to 12.3 by axis. Of three sites it is on the one that is lowest at a charge of +2, by 0.18 and 0.41 eV in PBEsol. Its other charges were started only there, and on another site its levels may differ. Of the four sites that S has, only three were calculated.", "VASP then ran HSE06 on three of the defect's structures and on the perfect cell, with the atoms held. Those are the states that were stable in r²SCAN or might become so, and the hybrid hasn't tested any other charge. The valence-band top is the perfect cell's highest level, moved by r²SCAN's step from its k-point to the true top, and the gap of 1.6 eV is HSE06's by our DFT code.", "As the Fermi level rises through the gap, the defect's charge seems to go from +1 to 0. (+1/0) lies 0.46 eV above the valence-band top and 1.18 eV below the conduction-band bottom. No negative state was found to be stable in the gap.", "Counting from the valence-band top, the study from r²SCAN's energies, in the same gap, has no level in the gap.", "At a charge of +1, with one unpaired electron and 48% of the atoms' spin on one As, its nearest As (at first 2.25 Å away) moves about 0.2 Å outwards, and its 3 nearest Cu (at first 2.27 Å away) move about 0.55 Å outwards. At a charge of 0, its nearest As (at first 2.25 Å away) moves about 0.4 Å outwards, and its 3 nearest Cu (at first 2.27 Å away) move by 0.4 to 0.6 Å outwards.", "No run was made at a negative charge, since the search stops where PBEsol shows no level of the defect's own for more electrons, so such a state isn't ruled out.", "The study in r²SCAN has these doubts, which the hybrid hasn't tested. A separate search, for the crystal's doping limits, found this defect lower, with a formation energy at the valence-band top of 4.33 eV at a charge of −2, though perhaps on another site. So a stable charge or a level may be missing or wrong here."]}, "run_times": {"this_property": ["Our DFT code, r²SCAN single point (25 atoms, 3×3×3 k-mesh): 21 s on 4 vCPUs (AMD EPYC).", "Our DFT code, HSE06 single point with band energies (25 atoms, 28 k-points, bands at 2 k-points): 4.5 min on 16 vCPUs (AMD EPYC).", "Our DFT code, r²SCAN single point with band energies (25 atoms, 54 k-points, bands at 4 k-points): 17 s on 16 vCPUs (AMD EPYC).", "Our DFT code, r²SCAN DFPT Γ-point phonons, permittivity and Born charges with their ground state (25 atoms, 4×4×4 k-mesh, further k-points of its own for the field's response): 6.5 min on 16 vCPUs (AMD EPYC).", "pydefect, finite-size charge corrections, 10 runs: 2 to 3 s each on 4 vCPUs, summing to 22 s.", "Its runs, timed or not, include those on the perfect crystal, and the semilocal search for the defect's structures."]}}